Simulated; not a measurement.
{"formula": "SrCu2Zn", "space_group": "Pmmn", "property": "optical response and colour of a metal", "method": {"name": "r²SCAN", "program": "dft", "known_error": "In our tests on 21 metals, its reflectance near 633 nm missed the measured one by 4 percentage points in the median, but by 19 to 28 in copper, TiN and AuAl₂, and in an earlier test by 38 in VN."}, "notes": ["The spectrum is that of independent particles, without local fields or spin–orbit coupling. The free electrons' damping isn't calculated, but taken as 0.1 eV. The transitions between bands are smeared by 0.1 eV, and their lifetimes, which would smooth peaks and dips, are left out.", "A reflectance is a flat surface's at normal incidence, and the colour is that of its mirror reflection in daylight. They and ε are means over polarisations. The film is free-standing and has that mean ε, and the sunlight is AM1.5G. The sphere is far smaller than the wavelength, and a value for a range is a mean over photon energy.", "r²SCAN puts the filled d bands of Cu too high, so any transitions from them begin too low, in a true metal by some tenths of an eV.", "The lowest plasmon is taken as the first energy at which ε₁ rises through zero with an ε₂ under 2, or under 5 if that zero is sharp. The strongest peak of energy loss can lie far higher. Over 8 eV ε₁ often grazes zero, so the plasmon can be many eV wide, and another zero could have counted. Its energy hasn't been tested against measurement."], "values": {"unscreened_plasma_energy_of_free_electrons_eV": 5.65, "least_unscreened_plasma_energy_over_polarisations_eV": 2.77, "polarisation_of_plasmon_and_onset": "along a", "lowest_plasmon_eV": 10.24, "interband_onset_eV": null, "reflectance_percent": {"450 nm": 60, "550 nm": 70, "633 nm": 74, "650 nm": 74}, "permittivity_at_633_nm": {"ε1": -10, "ε2": 9.1}, "interband_ε2": {"0.5 eV": 44, "0.75 eV": 18, "1 eV": 11, "1.25 eV": 12, "1.5 eV": 15, "2 eV": 8.5, "3 eV": 4.4, "5 eV": 4.4}, "plasmonic_quality_−ε1/ε2_at_633_nm": 1.2, "colour_CIELAB": {"L*": 87, "a*": 0, "b*": 9, "C*": 9}, "sunlight_absorbed_by_an_opaque_piece_percent": 28, "daylight_through_a_10_nm_film_percent": 44, "width_of_hyperbolic_range_eV": 0.1, "absorption_of_a_small_sphere_in_water_um2_per_um3": {"400 to 700 nm": 34, "700 to 1350 nm": 3.1}, "mean_interband_ε2_from_800_to_2500_nm": 17}, "structure": {"origin_choice": 2, "cell": {"a": 4.252, "b": 6.72, "c": 5.762}, "sites": [["Sr", "2a", 0.25, 0.25, 0.1174], ["Cu", "4e", 0.25, 0.0622, 0.5978], ["Zn", "2b", 0.25, 0.75, 0.3667]], "relaxed_in": "r²SCAN", "starting_structure": "a calculated one from the Alexandria database"}, "ground_state": {"method": "r²SCAN", "program": "dft", "energy_above_hull_meV_per_atom": 23, "magnetic_order": "none"}, "notes_on_the_results": {"notes": ["The free electrons' plasma energy is 5.65 eV (6.9 along a, 6.4 along b and 2.8 along c). The plasmon is given for light polarised along a, where the crystal conducts best. With the transitions between bands, the lowest plasmon lies at 10.24 eV, where that polarisation's ε₁ rises through zero and ε₂, with the free electrons' part, is 0.96.", "Up to 8 eV, the mean ε₂ of the transitions between bands has local peaks of 15 at 1.5 eV and 4.8 at 4.6 eV. For light polarised along a, the ε₂ of the transitions between bands is already over 1 at 0.3 eV, the lowest energy that is looked at, so no onset is given. A clear window, in which it stays under 1 just above the plasmon, is looked for only where the plasmon lies under 5 eV.", "At 633 nm, by axis, ε is −14 + 4.1i along a, −14 + 7.2i along b and −3.5 + 16i along c. Depending on the polarisation, it reflects 87% along a, 79% along b and 55% along c, a contrast of 33 points by the unrounded values.", "Between 0.5 and 5 eV, a small sphere of it in water absorbs with its most prominent peak at 3.28 eV, where its cross-section for each volume is 88 μm² per μm³ and ε is −3.2 + 3.2i for the polarisation that absorbs most. By 5 eV that cross-section has risen further, to 107. The sphere's plasmon needs ε₁ near −3.5 and a small ε₂.", "From 1.03 eV to 1.13 eV the crystal is hyperbolic: ε₁ is negative for one polarisation and positive for another, and in both larger in size than ε₂. The loss matters least at 1.08 eV, where ε is −55 + 14i along a, −42 + 14i along b and 14 + 13i along c. Its lower end is set by the positive ε₁, and just beyond it ε is 11 + 11i along c. Its upper end is set by the positive ε₁, and just beyond it ε is 15 + 16i along c.", "The remaining notes are on the crystal's structure and ground state.", "The crystal lies 23 meV per atom above another structure of this formula, one from OQMD in space group R-3m."]}, "run_times": {"this_property": ["r²SCAN single point with independent-particle optics (8 atoms, 360 k-points, 180-point k-mesh for the optics, 120 bands, k·p interpolation between the k-points): 84 s on 4 vCPUs (AMD EPYC)."]}}